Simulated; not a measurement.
{"formula": "Co5RhPt2", "space_group": "I4mm", "property": "relaxed structure and formation energy", "method": {"name": "r²SCAN", "program": "dft", "known_error": "On magnetic metals in our tests, it missed measured formation enthalpies by 0.08 eV per atom and volumes by 2% on average. Its competing phases and elements may have used any of our builds. Put on one zero, their energies agreed within 0.13 meV per atom in nine of ten, but about one magnetic run in fifty ended in another state."}, "notes": ["The values with spin–orbit coupling rest on a further run, with no atom moved and the spins started along c. All the others leave it out.", "The hull is built from a list of measured and predicted phases of these elements, in the same method. Most of those were relaxed by a learned potential and then loosely by DFT, which in a few left the potential's cell as it was.", "In our tests the cohesive energies of 22 transition metals missed by 0.4 eV per atom on average, and a compound carries its elements' errors in proportion.", "The states at the Fermi level are averaged over about 0.1 eV.", "A label such as Co1 counts that element's sites, in the structure's order.", "The formation energy is relative to ferromagnetic fcc Co (lower in r²SCAN than its usual form), fcc Rh and fcc Pt.", "Our list of phases has no other structure of this formula, so none was compared.", "r²SCAN puts the magnetic metals Cr, Fe and Co too low in energy beside many of their compounds, so one that has been made can seem unstable, most of all where that element is among its competing phases. In our tests, the formation energies of CoSb, Co₂P, Zr₂Co, HfCo₂, FeGe, FeSi and Cr₃Si lay about 0.1 to 0.2 eV per atom above measured ones, but those of Pt's alloys with Cr or Fe (CrPt₃, FePt, FePt₃ and Fe₃Pt) lay about as far below.", "The magnetic orders were compared without spin–orbit coupling, which is strong on Rh, and can change which is lowest.", "r²SCAN can give a metal moments that are too large, or that the real one lacks, and can choose the wrong order."], "values": {"formation_energy_eV_per_atom": -0.071, "energy_above_hull_meV_per_atom": 34, "cohesive_energy_eV_per_atom": 5.13, "band_gap_eV": 0.0, "states_at_fermi_level_per_eV_per_atom": 0.53, "unenhanced_sommerfeld_coefficient_mJ_per_K2_per_mol_of_atoms": 1.25, "density_g_per_cm3": 12.94, "volume_Å3_per_atom": 12.64, "magnetic_order": "ferromagnetic", "kind_of_order_is_decided_in_this_method": true, "net_moment_μB_per_formula_unit": 11.89, "formation_energy_with_spin_orbit_eV_per_atom": -0.065, "band_gap_with_spin_orbit_eV": 0.0, "states_at_fermi_level_with_spin_orbit_per_eV_per_atom": 0.59, "dimensions_of_bonding": 3, "is_polar": true, "nearest_neighbours_Å": {"Co–Co": 2.4, "Co–Rh": 2.56, "Co–Pt": 2.59}, "neighbours": {"Co1": "8 Co (4 at 2.56 and 4 at 2.63 Å), 4 Pt at 2.70 Å and 1 Rh at 3.01 Å", "Co2": "6 Co (4 at 2.40 to 2.63 and 2 at 2.99 Å), 2 Rh at 2.56 and 2.64 Å and 4 Pt at 2.59 Å", "Rh": "9 Co (4 at 2.56, 4 at 2.64 and 1 at 3.01 Å) and 4 Pt at 2.71 Å", "Pt": "10 Co (8 at 2.59 and 2 at 2.70 Å) and 2 Rh at 2.71 Å [cuboctahedron]"}, "shortest_distances_of_other_pairs_Å": {"Pt–Pt": 3.48}, "lowest_mixture_of_other_formulas": [{"formula": "Co3Pt", "space_group": "P6_3/mmc", "share_of_atoms": 0.8, "formation_energy_eV_per_atom": -0.117, "structure_is_from": "the Materials Project"}, {"formula": "Rh", "share_of_atoms": 0.125}, {"formula": "CoPt2", "space_group": "I4/mmm", "share_of_atoms": 0.075, "formation_energy_eV_per_atom": -0.152, "structure_is_from": "Alexandria"}], "energy_above_that_mixture_meV_per_atom": 34}, "structure": {"cell": {"a": 5.392, "c": 6.955}, "sites": [["Co", "2a", 0, 0, 0], ["Co", "8c", 0.2225, 0.2225, 0.2753], ["Rh", "2a", 0, 0, 0.567], ["Pt", "4b", 0, 0.5, 0.0251]], "relaxed_in": "r²SCAN", "before_relaxation": {"source": "a calculated one from the Alexandria database", "space_group": "I4mm", "cell": {"a": 5.405, "c": 7.051}, "sites": [["Co", "2a", 0, 0, 0], ["Co", "8c", 0.2255, 0.2255, 0.2698], ["Rh", "2a", 0, 0, 0.5544], ["Pt", "4b", 0, 0.5, 0.0192]]}}, "notes_on_the_results": {"notes": ["DFT reaches this structure both by itself and after a learned potential has taken the relaxation's first steps. No distortion of lower symmetry was looked for, except any that an order of spins or orbitals brings, so the crystal may be unstable against one."]}, "run_times": {"relaxation_and_ground_state": ["The learned potential PET-OMat, first guess at the structure, which DFT may not use (8 atoms): 7 s on 4 vCPUs (AMD EPYC).", "r²SCAN single point, 15 runs: from 11 s (8 atoms, 432 k-points, light settings) to 54 s (16 atoms, 216 k-points, spin-polarised, light settings) on 4 vCPUs (AMD EPYC), summing to 7.4 min.", "r²SCAN single point, 4 runs (spin-polarised): from 20 s (8 atoms, 432 k-points, light settings) to 55 s (16 atoms, 500 k-points) on 16 vCPUs (AMD EPYC), summing to 2.4 min.", "r²SCAN relaxation, 5 runs (spin-polarised): from 24 s (8 atoms, 7×7×7 k-mesh, 10 steps) to 1.8 min (16 atoms, 500 k-points, 7 steps) on 16 vCPUs (AMD EPYC), summing to 4.5 min.", "r²SCAN relaxation (8 atoms, 144 k-points, spin-polarised, 5 steps): 20 s on 4 vCPUs (AMD EPYC).", "r²SCAN single point with band energies (8 atoms, 10×10×10 k-mesh, bands at 194 k-points, spin-polarised): 28 s on 16 vCPUs (AMD EPYC).", "r²SCAN single point with density of states (8 atoms, 6×6×6 k-mesh, 12×12×12 k-mesh for the density of states, spin-polarised): 19 s on 16 vCPUs (AMD EPYC).", "r²SCAN+SOC single point with density of states (8 atoms, 6×6×6 k-mesh, 12×12×12 k-mesh for the density of states): 31 s on 16 vCPUs (AMD EPYC).", "Together these used 2.7 vCPU-hours."]}}